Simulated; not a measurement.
{"formula": "Pd3Au2", "space_group": "P2_1/m", "property": "relaxed structure and formation energy", "method": {"name": "r²SCAN", "program": "dft", "known_error": "On alloys and other crystals with few anions or none in our tests, it missed measured formation enthalpies by 0.05 eV per atom and volumes by 1.5% on average. Its competing phases and elements may have used any of our builds. Put on one zero, their energies agreed within 0.13 meV per atom in nine of ten, but about one magnetic run in fifty ended in another state."}, "notes": ["A learned potential took the relaxation's first steps, and DFT finished it. No distortion of lower symmetry was looked for, except any that an order of spins or orbitals brings, so the crystal may be unstable against one.", "The values with spin–orbit coupling rest on a further run, with no atom moved and the spins started along c. All the others leave it out.", "The hull is built from a list of measured and predicted phases of these elements, in the same method. Most of those were relaxed by a learned potential and then loosely by DFT, which in a few left the potential's cell as it was.", "In our tests the cohesive energies of 22 transition metals missed by 0.4 eV per atom on average, and a compound carries its elements' errors in proportion.", "The states at the Fermi level are averaged over about 0.1 eV.", "A label such as Pd1 counts that element's sites, in the structure's order.", "The formation energy is relative to fcc Pd (ferromagnetic in r²SCAN, unlike the real metal; the moments lower that metal by about 10 meV per Pd atom) and fcc Au.", "Our list of phases has no other structure of this formula, so none was compared."], "caution": "Some of these results are doubtful; see the notes after them.", "structure": {"cell": {"a": 4.858, "b": 4.688, "c": 7.427, "beta": 108.9}, "sites": [["Pd", "2e", 0.066, 0.25, 0.2987], ["Pd", "2e", 0.2676, 0.25, 0.7011], ["Pd", "2e", 0.8719, 0.25, 0.9024], ["Au", "2e", 0.4663, 0.25, 0.1013], ["Au", "2e", 0.6738, 0.25, 0.5047]], "relaxed_in": "r²SCAN", "before_relaxation": {"source": "a calculated one from the Alexandria database", "space_group": "P2_1/m", "cell": {"a": 4.908, "b": 4.726, "c": 7.512, "beta": 109.01}, "sites": [["Pd", "2e", 0.0657, 0.25, 0.2983], ["Pd", "2e", 0.2668, 0.25, 0.7008], ["Pd", "2e", 0.8723, 0.25, 0.902], ["Au", "2e", 0.4663, 0.25, 0.101], ["Au", "2e", 0.6732, 0.25, 0.5044]]}}, "values": {"formation_energy_eV_per_atom": -0.055, "energy_above_hull_meV_per_atom": 34, "cohesive_energy_eV_per_atom": 3.88, "band_gap_eV": 0.0, "states_at_fermi_level_per_eV_per_atom": 1.13, "unenhanced_sommerfeld_coefficient_mJ_per_K2_per_mol_of_atoms": 2.66, "density_g_per_cm3": 14.8, "volume_Å3_per_atom": 16.0, "magnetic_order": "ferromagnetic", "kind_of_order_is_decided_in_this_method": false, "net_moment_μB_per_formula_unit": 0.39, "formation_energy_with_spin_orbit_eV_per_atom": -0.065, "band_gap_with_spin_orbit_eV": 0.0, "dimensions_of_bonding": 3, "is_polar": false, "nearest_neighbours_Å": {"Pd–Au": 2.78, "Pd–Pd": 2.78}, "neighbours": {"Pd1": "6 Pd (1 at 2.78, 1 at 2.83 and 4 at 2.85 Å) and 6 Au at 2.79 to 2.85 Å [anticuboctahedron]", "Pd2": "7 Au at 2.78 to 2.86 Å and 5 Pd (1 at 2.79, 2 at 2.83 and 2 at 2.85 Å) [anticuboctahedron]", "Pd3": "7 Pd at 2.78 to 2.85 Å and 5 Au at 2.78 to 2.86 Å [anticuboctahedron]", "Au1": "9 Pd at 2.78 to 2.86 Å and 3 Au (1 at 2.83 and 2 at 2.86 Å) [anticuboctahedron]", "Au2": "9 Pd at 2.78 to 2.86 Å and 3 Au (1 at 2.83 and 2 at 2.88 Å) [anticuboctahedron]"}, "lowest_mixture_of_other_formulas": [{"formula": "PdAu", "space_group": "I4_1/amd", "share_of_atoms": 0.6, "formation_energy_eV_per_atom": -0.111, "structure_is_from": "our own calculations"}, {"formula": "Pd3Au", "space_group": "Pm-3m", "share_of_atoms": 0.4, "formation_energy_eV_per_atom": -0.055, "structure_is_from": "the Materials Project"}], "energy_above_that_mixture_meV_per_atom": 34}, "notes_on_the_results": {"notes": ["The relaxed crystal is itself among the listed phases, one from Alexandria.", "The magnetic order is undecided, since the lowest states are too close to rank with confidence. DFT often gives a metal weak moments that the real one lacks, so this one's may not be real.", "Its states at the Fermi level have no value with spin–orbit coupling, since the ground state and the further runs with it and without it don't all have the same net moment, which may or may not be the coupling's doing.", "The moments vanish in a run with spin–orbit coupling, so the magnetic order that is given may exist only without it."]}, "run_times": {"relaxation_and_ground_state": ["The learned potential PET-MAD, first guess at the structure, which DFT may not use (10 atoms): 14 s on 4 vCPUs (AMD EPYC).", "r²SCAN single point, 2 runs (10 atoms): 15 s (192 k-points, light settings) and 20 s (60 k-points, spin-polarised) on 4 vCPUs.", "r²SCAN single point, 16 runs: from 10 s (10 atoms, 192 k-points, spin-polarised, light settings) to 78 s (20 atoms, 96 k-points, spin-polarised, light settings) on 16 vCPUs (AMD EPYC), summing to 9.6 min.", "r²SCAN relaxation, 3 runs (10 atoms): from 25 s (240 k-points, spin-polarised, 6 steps) to 43 s (560 k-points, spin-polarised, 4 steps) on 16 vCPUs (AMD EPYC), summing to 94 s.", "r²SCAN single point with band energies (10 atoms, 560 k-points, bands at 387 k-points, spin-polarised): 39 s on 16 vCPUs (AMD EPYC).", "r²SCAN single point with density of states (10 atoms, 120 k-points, 960-point k-mesh for the density of states, spin-polarised): 26 s on 16 vCPUs (AMD EPYC).", "r²SCAN+SOC single point with density of states, 2 runs (10 atoms, 120 k-points, 960-point k-mesh for the density of states): 1.8 to 1.9 min each on 16 vCPUs (AMD EPYC).", "r²SCAN+SOC single point with density of states (10 atoms, 120 k-points, 960-point k-mesh for the density of states): 12 min on 32 vCPUs (AMD EPYC).", "Together these used 11 vCPU-hours."]}}